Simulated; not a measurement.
{"formula": "CoNiIr2", "space_group": "I-4m2", "property": "magnetocrystalline anisotropy and orbital moments", "method": {"name": "r²SCAN with spin–orbit coupling, in the projected form, by second variation, summed by tetrahedra", "program": "dft", "known_error": "On 20 ferromagnetic metals in our tests, given their measured structures and orders, it had the measured easy direction for 16 and the anisotropy constant within a factor of two for 10, but another order can reverse its sign. r²SCAN has no unique form for spins that can tilt. On 60 random magnets with small cells, in the DFT code but with smearing, older PAW data and coarser k-meshes, the spin–orbit part in its multicollinear form, which we trust less, differed from the projected form's by a median of 21%, and had the other sign for 6. In the projected form, second variation came within 10% of self-consistent runs for 56 of the 58 of those that had both."}, "notes": ["In the calculated order, spins are opposed in half of the Co–Co pairs at 3.66 Å and in half at 4.55 Å. The real crystal's pattern can be another.", "With so heavy an element, second variation can be a third off a self-consistent result.", "The anisotropy is for 0 K, and includes the dipolar energy. We haven't tested the orbital moments against measurements.", "An element's sites are numbered as they come in the structure.", "The remaining notes are on the crystal's structure and ground state.", "r²SCAN puts the magnetic metals Cr, Fe and Co too low in energy beside many of their compounds, so one that has been made can seem unstable, most of all where that element is among its competing phases.", "r²SCAN can give a metal moments that are too large, or that the real one lacks, and can choose the wrong order."], "values": {"anisotropy_constant_MJ_per_m3": 2.66, "anisotropy_energy_meV_per_magnetic_atom": 0.83, "easy_axis": "[1 0 −0.85]", "hard_axis": "[1 0 0.28]", "direction_is_clear_of_the_k_point_error": true, "orbital_moments_μB": {"spins along [1 0 −0.85]": {"Co": 0.076, "Ir1": -0.004, "Ir2": 0.007}, "spins along b": {"Co": 0.075, "Ir1": 0.022, "Ir2": -0.004}}}, "structure": {"cell": {"a": 3.661, "c": 7.478}, "sites": [["Co", "2a", 0, 0, 0], ["Ni", "2c", 0, 0.5, 0.25], ["Ir", "2b", 0, 0, 0.5], ["Ir", "2d", 0, 0.5, 0.75]], "relaxed_in": "r²SCAN", "starting_structure": "a calculated one from the Alexandria database"}, "ground_state": {"method": "r²SCAN", "program": "dft", "energy_above_hull_meV_per_atom": 35, "magnetic_order": "antiferromagnetic"}, "notes_on_the_results": {"notes": ["Spin–orbit coupling is added to the collinear state by second variation. In r²SCAN the spin moments within atomic spheres are Co ±1.89, Ir1 ±0.15, Ir2 ±0.05 μB.", "The easiest direction is [1 0 −0.85]. Spins along b cost 0.83 meV per magnetic atom more, and along [1 0 0.28], the hardest, 3.66. The barrier between the first two is K = 2.66 MJ/m³, to within about 0.13 from the k-points and how they are summed. The order has less symmetry than the crystal, and this is for the domain whose spins are reversed by the shortest step along a and kept by that along b.", "In meV per magnetic atom, the energy along b less that along [1 0 −0.85] is made of +0.82 from spin–orbit coupling in second variation with smearing, +0.01 from removing the smearing and +0.00 from the dipolar fields between the atoms (without a sample's shape). Half the change in each element's spin–orbit energy is Co +0.17, Ni +0.01, Ir +0.72. That splits what two elements cause together equally between them, and would add up to the first part if second order were exact.", "Orbital moments are means over a site's atoms, projected on orthogonalised (Löwdin) atomic orbitals, in second variation, and positive where parallel to the atom's spin.", "The dipolar part is summed over the spin density of the run without spin–orbit coupling. It leaves out each atom's field on itself, taking an atom to be all the points that lie nearest to it.", "In its projected form, r²SCAN sees the spin density only along the direction that is being tested, so a tilt of the spins away from that direction has no exchange field.", "The finest k-mesh has 3,600 points. The directions' energies are summed on it by tetrahedra, which have no smearing but converge more slowly with the k-mesh. The density, the spin and orbital moments and the elements' shares have a Gaussian smearing of 0.1 eV. The PAW data and the cutoff, of 627 eV, are the defaults of the DFT code."]}, "run_times": {"this_property": ["r²SCAN single point (8 atoms, 450 k-points, spin-polarised): 26 s on 8 vCPUs (Intel Xeon).", "NumPy and SciPy, dipolar sum over the spin density: 2 s on 8 vCPUs (Intel Xeon).", "r²SCAN single point with force-theorem magnetic anisotropy, continued from the converged state (8 atoms, 450 k-points, 3,600-point k-mesh for the non-self-consistent bands, spin-polarised): 6.7 min on 8 vCPUs (Intel Xeon).", "Together these used 57 vCPU-minutes."]}}